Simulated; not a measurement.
{"formula": "Ca2Pt4ZnSb3", "space_group": "P-4m2", "property": "optical response and colour of a metal", "method": {"name": "r²SCAN", "program": "dft", "known_error": "In our tests on 21 metals, its reflectance near 633 nm missed the measured one by 4 percentage points in the median, but by 19 to 28 in copper, TiN and AuAl₂, and in an earlier test by 38 in VN."}, "notes": ["The spectrum is that of independent particles, without local fields or spin–orbit coupling. The free electrons' damping isn't calculated, but taken as 0.1 eV. The transitions between bands are smeared by 0.1 eV, and their lifetimes, which would smooth peaks and dips, are left out.", "A reflectance is a flat surface's at normal incidence, and the colour is that of its mirror reflection in daylight. They and ε are means over polarisations. The film is free-standing and has that mean ε, and the sunlight is AM1.5G. The sphere is far smaller than the wavelength, and a value for a range is a mean over photon energy. The dip is the lowest clear local minimum from 390 to 750 nm, and its place is only rough.", "The lowest plasmon is taken as the first energy at which ε₁ rises through zero with an ε₂ under 2, or under 5 if that zero is sharp. The strongest peak of energy loss can lie far higher. Over 8 eV ε₁ often grazes zero, so the plasmon can be many eV wide, and another zero could have counted. Its energy hasn't been tested against measurement."], "values": {"unscreened_plasma_energy_of_free_electrons_eV": 4.5, "least_unscreened_plasma_energy_over_polarisations_eV": 4.05, "polarisation_of_plasmon_and_onset": "across c", "lowest_plasmon_eV": 13.59, "interband_onset_eV": null, "reflectance_percent": {"450 nm": 42, "550 nm": 48, "633 nm": 52, "650 nm": 53}, "permittivity_at_633_nm": {"ε1": -3.5, "ε2": 11}, "dip_in_reflectance": {"wavelength_nm": 420, "reflectance_percent": 36}, "interband_ε2": {"0.5 eV": 52, "0.75 eV": 38, "1 eV": 18, "1.25 eV": 16, "1.5 eV": 16, "2 eV": 11, "3 eV": 8.6, "5 eV": 6.3}, "plasmonic_quality_−ε1/ε2_at_633_nm": 0.31, "colour_CIELAB": {"L*": 75, "a*": -1, "b*": 7, "C*": 7}, "sunlight_absorbed_by_an_opaque_piece_percent": 43, "daylight_through_a_10_nm_film_percent": 39, "width_of_hyperbolic_range_eV": 0.0, "absorption_of_a_small_sphere_in_water_um2_per_um3": {"400 to 700 nm": 23, "700 to 1350 nm": 7.9}, "mean_interband_ε2_from_800_to_2500_nm": 25}, "structure": {"cell": {"a": 4.508, "c": 10.578}, "sites": [["Ca", "2g", 0, 0.5, 0.2473], ["Pt", "1a", 0, 0, 0], ["Pt", "1b", 0.5, 0.5, 0], ["Pt", "2g", 0, 0.5, 0.6236], ["Zn", "1c", 0.5, 0.5, 0.5], ["Sb", "1d", 0, 0, 0.5], ["Sb", "2g", 0, 0.5, 0.8666]], "relaxed_in": "r²SCAN", "starting_structure": "a calculated one from the Alexandria database"}, "ground_state": {"method": "r²SCAN", "program": "dft", "energy_above_hull_meV_per_atom": 77, "magnetic_order": "none"}, "notes_on_the_results": {"notes": ["The free electrons' plasma energy is 4.50 eV (4.7 across c and 4.0 along c). The plasmon is given for light polarised across c, where the crystal conducts best. That polarisation's ε₁ first rises through zero at 1.92 eV, but with an ε₂ of 11 that is too damped to count as a plasmon. The lowest zero that is sharp, or has little loss, is the plasmon at 13.59 eV.", "For light polarised across c, the ε₂ of the transitions between bands is already over 1 at 0.3 eV, the lowest energy that is looked at, so no onset is given. A clear window, in which it stays under 1 just above the plasmon, is looked for only where the plasmon lies under 5 eV.", "At 633 nm, by axis, ε is 0.61 + 11i across c and −12 + 12i along c. Depending on the polarisation, it reflects 42% across c and 70% along c, a contrast of 27 points by the unrounded values.", "Between 0.5 and 5 eV, a small sphere of it in water absorbs with its most prominent peak at 2.72 eV, where its cross-section for each volume is 33 μm² per μm³ and ε is −1.4 + 4.4i for the polarisation that absorbs most. By 5 eV that cross-section has risen further, to 60. The sphere's plasmon needs ε₁ near −3.5 and a small ε₂.", "From 5.53 eV to 6.88 eV, ε₁ is negative for one polarisation and positive for another, and that is the widest of several such stretches. But to count as hyperbolic it has to be larger in size than ε₂ in both, and no such range is 0.05 eV wide. Within that stretch it comes nearest at 6.28 eV, where ε is 1.2 + 5.8i across c and −0.43 + 5.5i along c."]}, "run_times": {"this_property": ["r²SCAN single point with independent-particle optics (10 atoms, 294 k-points, 147-point k-mesh for the optics, 170 bands, k·p interpolation between the k-points): 2.2 min on 4 vCPUs (Intel Xeon)."]}}